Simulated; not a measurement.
{"formula": "La2CuInS5", "space_group": "Cmc2_1", "property": "lattice thermal conductivity", "of": {"temperature_K": 300}, "method": {"name": "the phonons' Boltzmann equation with three-phonon, four-phonon and isotope scattering, and wave-like tunnelling between branches, on forces from r²SCAN", "program": "The DFT code, phono3py 4.13 and FourPhonon 1.3, with our own scripts for the force constants", "known_error": "In our test of r²SCAN near 300 K on 44 crystals that are bonded in three dimensions, it lay typically 13% above single crystals' measured values and 50% above polycrystals', and one in ten was off by a factor of 2."}, "notes": ["The crystal is taken as perfectly ordered, and any mixing of its elements on one kind of site, as in a solid solution, would usually lower the conductivity, and greatly if their masses differ widely.", "The conductivity is a mean over directions, for the perfect lattice as it is at 0 K, whether or not that survives to this temperature.", "The force constants were fitted to the forces in 78 randomly displaced supercells, with Born charges found by perturbation theory with r²SCAN.", "The strongest bonds set the cubic forces' share, which says little of a loosely held atom.", "The carriers' medians are weighted by the heat that each mode carries, and that of the free path needn't be the product of the other two. These medians follow whichever modes still carry the heat, so more scattering can raise them.", "Branches are counted from the lowest at each wavevector.", "The phonons' mesh has 390 wavevectors, and a listed mode's share of the heat is that of all its equivalent wavevectors together. The modes nearest Γ also stand for the longer waves that the mesh misses, so their shares, and those of the lowest frequencies, depend on the mesh.", "Tunnelling between branches is in the conductivity, and is left out of the shares of the heat and of the medians.", "An element's sites are numbered in the order in which the structure lists them.", "Wavevectors q are in the reciprocal axes of the conventional cell.", "The remaining notes are on the crystal's structure and ground state.", "r²SCAN puts Cu's and Ag's filled d levels too high, so such a compound's gap is typically 0.6 to 1.1 eV too narrow, and can close."], "caution": "The crystal's structure or ground state is in some doubt; see the notes after the results.", "values": {"conductivity_W_per_m_K": 2.0, "conductivity_by_axis_W_per_m_K": {"a": 2.5, "b": 1.7, "c": 1.8}, "isotopically_pure_conductivity_W_per_m_K": 2.0, "conductivity_in_100_nm_grains_W_per_m_K": 1.5, "conductivity_by_axis_within_one_100_nm_grain_W_per_m_K": {"a": 1.9, "b": 1.2, "c": 1.2}, "frequency_below_which_heat_is_carried_in_100_nm_grains_cm-1": {"50%": 50, "90%": 135}, "percent_of_heat_by_the_lowest_three_branches_in_100_nm_grains": 58, "lattice_thermal_diffusivity_mm2_per_s": 1.1, "isochoric_heat_capacity_MJ_per_m3_K": 1.8, "heat_carriers": {"median_free_path_nm": 29, "median_speed_km_per_s": 2.3, "median_lifetime_ps": 11, "percent_of_heat_capacity_that_carries_half_the_heat": 0.48}, "frequency_below_which_heat_is_carried_cm-1": {"50%": 42, "90%": 108}, "percent_of_heat_by_frequency_cm-1": {"0 to 20": 10, "20 to 40": 37, "40 to 60": 26, "60 to 80": 10, "80 to 100": 5, "100 to 120": 3, "120 to 140": 2, "140 to 160": 2, "over 160": 4}, "percent_of_heat_by_branch": {"1": 20, "2": 24, "3": 25, "4": 4, "5": 4, "6": 1, "7 to 54": 21}, "modes_that_carry_the_most_heat": [{"branch": 3, "at": "q = (0, 0, 1/5)", "equivalent_wavevectors": 2, "frequency_cm-1": 27, "speed_km_per_s": 4.6, "lifetime_ps": 49, "percent_of_heat": 5.3}, {"branch": 3, "at": "q = (1/13, 0, 0)", "equivalent_wavevectors": 2, "frequency_cm-1": 34, "speed_km_per_s": 5.1, "lifetime_ps": 26, "percent_of_heat": 3.9}, {"branch": 3, "at": "q = (0, 1/3, 1/5)", "equivalent_wavevectors": 4, "frequency_cm-1": 42, "speed_km_per_s": 4.6, "lifetime_ps": 17, "percent_of_heat": 3.5}, {"branch": 2, "at": "q = (1/13, 0, 1/5)", "equivalent_wavevectors": 4, "frequency_cm-1": 23, "speed_km_per_s": 2.6, "lifetime_ps": 52, "percent_of_heat": 3.4}, {"branch": 3, "at": "q = (0, 1/3, 0)", "equivalent_wavevectors": 2, "frequency_cm-1": 35, "speed_km_per_s": 5.2, "lifetime_ps": 18, "percent_of_heat": 3.0}, {"branch": 3, "at": "q = (1/13, 1/3, 0)", "equivalent_wavevectors": 4, "frequency_cm-1": 47, "speed_km_per_s": 4.8, "lifetime_ps": 13, "percent_of_heat": 3.0}, {"branch": 2, "at": "q = (1/13, 0, 0)", "equivalent_wavevectors": 2, "frequency_cm-1": 17, "speed_km_per_s": 2.7, "lifetime_ps": 67, "percent_of_heat": 2.9}, {"branch": 1, "at": "q = (1/13, 1/3, 1/5)", "equivalent_wavevectors": 8, "frequency_cm-1": 28, "speed_km_per_s": 2.5, "lifetime_ps": 24, "percent_of_heat": 2.5}], "heat_capacity_weighted_anharmonic_linewidth_percent_of_frequency": 4.0, "cubic_forces_at_classical_thermal_displacements_percent_of_harmonic": 19, "four_phonon_percent_of_heat_carrying_phonons_scattering": 8, "tunnelling_percent_of_conductivity": 13}, "structure": {"cell": {"a": 3.96, "b": 16.646, "c": 11.745}, "sites": [["La", "4a", 0, 0.1114, 0], ["La", "4a", 0, 0.1233, 0.3857], ["Cu", "4a", 0, 0.4991, 0.7077], ["In", "4a", 0, 0.1922, 0.6852], ["S", "4a", 0, 0.0423, 0.6334], ["S", "4a", 0, 0.2901, 0.0308], ["S", "4a", 0, 0.3019, 0.3372], ["S", "4a", 0, 0.3532, 0.6877], ["S", "4a", 0, 0.4984, 0.4019]], "relaxed_in": "r²SCAN", "starting_structure": "a calculated one from the Alexandria database"}, "ground_state": {"method": "r²SCAN", "program": "dft", "energy_above_hull_meV_per_atom": 40, "magnetic_order": "none"}, "notes_on_the_results": {"notes": ["The conductivity would be 8% higher without four-phonon scattering, and unchanged in the relaxation-time approximation.", "Our own correction for the longest sound waves, which phono3py's mesh samples poorly, gives 15% of the conductivity.", "The grains' walls are taken to scatter every phonon. The conductivity in grains includes 0.27 W/(m K) of tunnelling, which was calculated again with the walls' scattering added to the modes' widths. The values by axis within one grain include tunnelling.", "Tunnelling isn't calculated again for the mean values without four-phonon scattering and with one isotope of each element, but is held at 0.27 W/(m K).", "By the fitted force constants, the lowest optical mode at Γ is 56 cm⁻¹, moving the atoms mostly along a, with 50% of its kinetic energy on La (30% on La1 and 20% on La2), 28% on Cu and 18% on S; and the lowest mode of the waves that double the cell, at q = (0, 0, 1/2), is 33 cm⁻¹, moving the atoms mostly along b, with 47% of its kinetic energy on La (23% on La1 and 23% on La2), 23% on S, 19% on In and 11% on Cu. Under 40 cm⁻¹ the fit can be off by tens of cm⁻¹, and can hide a weak instability. A mode can be low because its atoms are heavy, so these shares needn't show which atom is held most loosely.", "A separate calculation of its harmonic spectrum, by frozen waves, found no imaginary mode at its own wavevectors.", "The remaining notes are on the crystal's structure and ground state.", "The crystal lies 40 meV per atom above another structure of this formula, one from the Materials Project in space group Pnma."]}, "run_times": {"this_property": ["Drawing of randomly displaced supercells: 2 s on 4 vCPUs (AMD EPYC).", "r²SCAN single point, 82 runs: from 12 s (54 atoms, 12 k-points) to 2.8 min (90 atoms, 18 k-points) on 16 vCPUs, summing to 61 min.", "r²SCAN DFPT permittivity and Born charges with their ground state (18 atoms, 120 k-points, further k-points of its own for the field's response): 1.8 min on 16 vCPUs (AMD EPYC).", "phono3py and FourPhonon, phonon Boltzmann transport with three-phonon scattering and randomly sampled four-phonon processes, after a fit of force constants to given forces (18 atoms, 390 three-phonon q-points): 3.9 min on 16 vCPUs (Intel Xeon).", "Together these used 18 vCPU-hours."]}}